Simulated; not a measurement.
{"formula": "YSc2In3Se6", "space_group": "C2/m", "property": "dielectric response", "method": {"name": "r²SCAN perturbation theory for the field, and r²SCAN+rVV10 finite displacements for the vibrations, at 0 K", "program": "our DFT code"}, "notes": ["In our tests on crystals that have gaps under 1.5 eV and no Pb or Bi, the electronic permittivity was up to 40% off.", "The indices and the reflectance, at normal incidence, hold well below the gap and above the vibrations, and the polarisability is by Clausius and Mossotti's relation. A single permittivity is a mean over directions, and the single index and the reflectance follow from the mean electronic permittivity. The principal indices are listed lowest first, and the birefringence is their spread.", "Tensors have x along a and y in the plane of a and b, and a Born tensor is that of the atom at its site's listed position, with a row for each direction of the field. An element's sites are numbered in the structure's order.", "The listed frequencies are harmonic, at Γ and transverse, with each degenerate set given once. Stability away from Γ wasn't calculated."], "caution": "Some of these results are doubtful; see the notes after them.", "structure": {"cell": {"a": 6.879, "b": 11.895, "c": 7.959, "beta": 106.67}, "sites": [["Y", "2a", 0, 0, 0], ["Sc", "4g", 0, 0.3332, 0], ["In", "2d", 0, 0.5, 0.5], ["In", "4h", 0, 0.1625, 0.5], ["Se", "4i", 0.2799, 0, 0.7994], ["Se", "8j", 0.2414, 0.1733, 0.2053]], "relaxed_in": "r²SCAN+rVV10", "starting_structure": "a calculated one from the Alexandria database"}, "values": {"static_permittivity": 37.7, "electronic_permittivity": 10.1, "ionic_permittivity": 27.7, "refractive_index": 3.17, "principal_refractive_indices": [3.06, 3.063, 3.383], "birefringence": 0.323, "reflectance_below_the_gap": 0.271, "electronic_polarisability_Å3_per_formula_unit": 56.0, "static_permittivity_tensor": [[30.8, 0, 0], [0, 30.0, 0], [0, 0, 52.4]], "electronic_permittivity_tensor": [[9.36, 0, 0.01], [0, 9.38, 0], [0.01, 0, 11.4]], "born_charges_e": [{"site": "Y", "mean": 3.67, "tensor": [[4.32, 0, 0.01], [0, 4.24, 0], [0.02, 0, 2.46]]}, {"site": "Sc", "mean": 3.86, "tensor": [[4.22, 0, -0.01], [0, 4.27, 0], [0.01, 0, 3.1]]}, {"site": "In1", "mean": 2.64, "tensor": [[2.04, 0, -0.14], [0, 1.97, 0], [-0.14, 0, 3.91]]}, {"site": "In2", "mean": 2.63, "tensor": [[1.99, 0, 0.08], [0, 2.02, 0], [0.07, 0, 3.89]]}, {"site": "Se1", "mean": -3.22, "tensor": [[-3.01, 0, -0.06], [0, -3.25, 0], [-0.19, 0, -3.4]]}, {"site": "Se2", "mean": -3.22, "tensor": [[-3.19, 0.07, 0.03], [0.11, -3.07, 0.05], [0.08, 0.14, -3.39]]}], "infrared_active_frequencies_cm-1": [22, 46, 47, 58, 59, 64, 85, 114, 118, 123, 127, 161, 162, 169, 172, 200, 204, 254], "permittivity_that_each_adds": [0.31, 3.7, 3.62, 0.44, 0.09, 12.4, 0.36, 0.19, 0.19, 0.25, 0.23, 0.0, 0.22, 2.05, 2.04, 0.41, 0.6, 0.59], "other_optical_frequencies_cm-1": [23, 59, 60, 101, 123, 123, 127, 128, 136, 141, 158, 167, 172, 214, 218], "highest_polar_longitudinal_frequency_cm-1": 277}, "ground_state": {"method": "r²SCAN+rVV10", "program": "our DFT code", "energy_above_hull_meV_per_atom": 40, "magnetic_order": "none"}, "repeats": [{"of": "the dielectric response", "report": ["The electronic permittivity wasn't repeated. In r²SCAN+rVV10 the least direct gap is only 0.94 eV, and under 1 eV VASP's response needs more k-points than we give it time for. The repeat of the ions' part gave nothing.", "The Born charges weren't repeated either, so only the lowest and highest transverse frequencies count as repeated.", "VASP calculated the vibrations at Γ from displacements in r²SCAN+rVV10, for the crystal as our DFT code relaxed it.", "Optical vibrations at Γ run from 23 to 254 cm⁻¹, and number 33. The lowest one's kinetic energy is 99% In, and the highest one's 73% Sc, 12% Se and 11% Y. In a polar crystal these are the transverse frequencies."], "run_times": {"this_calculation": ["Our DFT code, r²SCAN+rVV10 finite-difference Γ-point phonons with their ground state (12 atoms, 294 k-points): 6.5 min on 16 vCPUs (AMD EPYC)."]}}], "notes_on_the_results": {"notes": ["The least direct gap is only 0.94 eV in r²SCAN+rVV10, whose gaps are usually too narrow, so the electronic permittivity and the figures that grow with it may be too large. In our tests r²SCAN's ε∞ was 7% above measurement in GaAs, but 29% in Cu₂O, whose band edge has d states.", "Of the 27.7 that the ions add to the mean permittivity, 12.4 comes from the vibration at 64 cm⁻¹ (kinetic energy 53% In and 45% Se), 3.70 from that at 46 cm⁻¹ (66% In and 24% Se) and 3.62 from that at 47 cm⁻¹ (66% In and 24% Se). The lowest vibration that adds 0.1 or more is at 22 cm⁻¹ (100% In), and adds 0.31. The polar vibrations' mean frequency, weighted by what each adds and taken over inverse squares, is 61 cm⁻¹.", "The lowest optical vibration's kinetic energy is 100% In, and the highest one's 73% Sc, 12% Se and 11% Y.", "The structure's symmetry forbids piezoelectricity.", "The remaining notes are on the crystal's structure and ground state.", "In r²SCAN+rVV10, a gap as narrow as this crystal's is often half the real one, or less."], "on_the_method": {"known_error": "In our tests against measurements, in r²SCAN, electronic permittivities over 5, in transition metals' compounds, were typically 16% too high (12 crystals), and static ones from 20 to 40 were 16% off (20, mostly measured at room temperature)."}}, "run_times": {"this_property": ["Our DFT code, r²SCAN+rVV10 finite-difference Γ-point phonons with their ground state (12 atoms, 84 k-points): 2.5 min on 16 vCPUs (AMD EPYC).", "Our DFT code, r²SCAN DFPT permittivity and Born charges with their ground state (12 atoms, 84 k-points, 525-point k-mesh for the density and further k-points of its own for the field's response): 4.2 min on 16 vCPUs (AMD EPYC).", "Together these used 1.8 vCPU-hours."]}}